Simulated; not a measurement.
{"formula": "LaY2Ag4Sn4", "space_group": "Immm", "property": "optical response and colour of a metal", "method": {"name": "r²SCAN", "program": "dft", "known_error": "In our tests on 21 metals, its reflectance near 633 nm missed the measured one by 4 percentage points in the median, but by 19 to 28 in copper, TiN and AuAl₂, and in an earlier test by 38 in VN."}, "notes": ["The spectrum is that of independent particles, without local fields or spin–orbit coupling. The free electrons' damping isn't calculated, but taken as 0.1 eV. The transitions between bands are smeared by 0.1 eV, and their lifetimes, which would smooth peaks and dips, are left out.", "A reflectance is a flat surface's at normal incidence, and the colour is that of its mirror reflection in daylight. They and ε are means over polarisations. The film is free-standing and has that mean ε, and the sunlight is AM1.5G. The sphere is far smaller than the wavelength, and a value for a range is a mean over photon energy.", "r²SCAN puts the filled d bands of Ag too high, so any transitions from them begin too low, in a true metal by some tenths of an eV. r²SCAN misplaces the f levels of La, so the transitions from or to them are unreliable.", "The lowest plasmon is taken as the first energy at which ε₁ rises through zero with an ε₂ under 2, or under 5 if that zero is sharp. The strongest peak of energy loss can lie far higher. Over 8 eV ε₁ often grazes zero, so the plasmon can be many eV wide, and another zero could have counted. Its energy hasn't been tested against measurement."], "structure": {"cell": {"a": 4.558, "b": 7.519, "c": 15.343}, "sites": [["La", "2a", 0, 0, 0], ["Y", "4j", 0.5, 0, 0.3718], ["Ag", "8l", 0, 0.305, 0.3293], ["Sn", "4h", 0, 0.1886, 0.5], ["Sn", "4i", 0, 0, 0.2196]], "relaxed_in": "r²SCAN", "starting_structure": "a calculated one from the Open Quantum Materials Database"}, "values": {"unscreened_plasma_energy_of_free_electrons_eV": 2.85, "least_unscreened_plasma_energy_over_polarisations_eV": 2.2, "polarisation_of_plasmon_and_onset": "along a", "lowest_plasmon_eV": 12.4, "interband_onset_eV": null, "reflectance_percent": {"450 nm": 52, "550 nm": 49, "633 nm": 49, "650 nm": 48}, "permittivity_at_633_nm": {"ε1": 8.0, "ε2": 19}, "interband_ε2": {"0.5 eV": 37, "0.75 eV": 18, "1 eV": 15, "1.25 eV": 18, "1.5 eV": 22, "2 eV": 19, "3 eV": 18, "5 eV": 7.1}, "colour_CIELAB": {"L*": 75, "a*": 1, "b*": -3, "C*": 3}, "sunlight_absorbed_by_an_opaque_piece_percent": 50, "daylight_through_a_10_nm_film_percent": 23, "width_of_hyperbolic_range_eV": 0.0, "absorption_of_a_small_sphere_in_water_um2_per_um3": {"400 to 700 nm": 12, "700 to 1350 nm": 5.0}, "mean_interband_ε2_from_800_to_2500_nm": 20}, "ground_state": {"method": "r²SCAN", "program": "dft", "energy_above_hull_meV_per_atom": 0, "magnetic_order": "none"}, "notes_on_the_results": {"notes": ["The free electrons' plasma energy is 2.85 eV (3.4 along a, 2.8 along b and 2.2 along c). The plasmon is given for light polarised along a, where the crystal conducts best. That polarisation's ε₁ first rises through zero at 0.96 eV, but with an ε₂ of 13 that is too damped to count as a plasmon. The lowest zero that is sharp, or has little loss, is the plasmon at 12.40 eV.", "Up to 8 eV, the mean ε₂ of the transitions between bands has a local peak of 22 at 1.5 eV. For light polarised along a, the ε₂ of the transitions between bands is already over 1 at 0.3 eV, the lowest energy that is looked at, so no onset is given. A clear window, in which it stays under 1 just above the plasmon, is looked for only where the plasmon lies under 5 eV.", "At 633 nm, depending on the polarisation, it reflects 46% along a, 49% along b and 51% along c, a contrast of 5 points.", "The absorption of a small sphere of it in water has no strong, clear peak between 0.5 and 5 eV, but rises to 76 μm² per μm³ by 5 eV. The sphere's plasmon needs ε₁ near −3.5 and a small ε₂.", "From 0.33 eV to 0.95 eV, ε₁ is negative for one polarisation and positive for another, and that is the widest of several such stretches. But to count as hyperbolic it has to be larger in size than ε₂ in both, and no such range is 0.05 eV wide. Within that stretch it comes nearest at 0.77 eV, where ε is −11 + 19i along a, −2.0 + 19i along b and 10 + 19i along c."]}, "run_times": {"this_property": ["r²SCAN single point with independent-particle optics (11 atoms, 240 k-points, 60-point k-mesh for the optics, 179 bands, k·p interpolation between the k-points): 1.8 min on 4 vCPUs (AMD EPYC)."]}}